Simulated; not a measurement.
{"material": "amorphous CaSnO₃ on 4H-SiC", "family": "amorphous insulators on GaN and silicon carbide", "design": {"channel": "4H-SiC", "host": "Sn", "guest": "Ca", "share": 0.5, "nitrogen": 0}, "what": "one cell of amorphous CaSnO₃", "formula": "Ca22Sn22O66", "method": "Quenched from the melt with the learned potential PET-MAD, which also gave the vibrations, and relaxed with its cell in r²SCAN (our DFT code). The gap with vibrations is from one snapshot, so its difference from the gap at rest is noisy. A gap is at Γ. It passes over one filled level for every 20 anions, and up to as many empty ones that are spread over fewer than ten atoms. The optical permittivity is from r²SCAN in VASP.", "check_against_measurements": {"summary": "Barriers for holes were compared with 18 photoemission values from three groups, mostly of simple oxides on GaN. A change of insulator within one group's values was 0.63 eV off, against 1.03 eV for predicting no change, but among the metal oxides alone it was hardly better than predicting no change. Barriers for electrons failed the same check (1.6 eV off, no better than no change), and oxynitrides, the interface's own dipole and the other properties are unchecked.", "properties": {"barrier for holes": {"bar": "missed, with an error in a change of 0.63 eV, where 0.5 was allowed and predicting no change gives 1.03", "least_change_taken_as_resolved": "0.65 eV"}}, "failed": {"barrier for electrons": "an error in a change of 1.63 eV, against a bar of 0.50 and 1.60 for predicting no change"}}, "known_limit": "Against 12 measured cases on GaN and SiC, ten of this method's conduction edges were within about 0.8 eV, as often high as low. MgO's was about 3 eV too low, and that of an oxide of Al and Ti 1.5 eV too high. So a change in the barrier for electrons between insulators was no better than predicting none.", "caveats": ["By our own rule, a cell is partly crystallised if its cations' strongest Bragg peak is over half a perfect crystal's. Glassy ones have 0.15 to 0.4 of it, and some lie between.", "The hybrid's gaps of these glasses can miss those of real films by about 2 eV either way. Silica's is 9.9 eV against a measured 8.9 (Afanas'ev and Stesmans, 2000), and MgO's barriers on GaN are 2.3 eV for holes and 0.1 for electrons, against a measured 1.2 and 2.8 (Supardan and colleagues, 2019)."], "quench_ps": 14.1, "partly_crystallised": false, "density_g_cm3": 4.63, "optical_permittivity_zz": 3.466, "gap_ev": {"r2scan": 2.291, "hse06": 3.302, "dielectric_dependent_pbe0": 4.397, "dielectric_dependent_pbe0_with_vibrations": 4.255}, "cations": {"Ca": {"anions_around": 5.818, "median_bond_angstrom": 2.368}, "Sn": {"anions_around": 5.5, "median_bond_angstrom": 2.052}}, "largest_force_left_ev_angstrom": 0.021, "structure_from_learned_potential": {"lattice_angstrom": [[11.795, 0.0, 0.0], [0.0, 11.795, 0.0], [0.0, 0.0, 11.795]], "sites_fractional": [["Ca", 0.7609, 0.7937, 0.1555], ["O", 0.4531, 0.1734, 0.0581], ["O", 0.9502, 0.4572, 0.5016], ["Ca", 0.8627, 0.454, 0.3293], ["O", 0.2694, 0.1146, 0.2092], ["O", 0.8986, 0.8052, 0.4538], ["O", 0.7637, 0.7407, 0.9805], ["Sn", 0.5917, 0.2765, 0.0523], ["O", 0.7267, 0.3957, 0.5789], ["O", 0.448, 0.8238, 0.857], ["O", 0.406, 0.1677, 0.4158], ["O", 0.753, 0.2502, 0.0219], ["O", 0.0291, 0.1333, 0.194], ["O", 0.6861, 0.0704, 0.3917], ["Sn", 0.3428, 0.6942, 0.4674], ["Ca", 0.418, 0.1698, 0.6234], ["Sn", 0.1148, 0.4959, 0.4666], ["O", 0.7632, 0.4773, 0.8064], ["Ca", 0.446, 0.987, 0.9933], ["Sn", 0.6125, 0.7942, 0.9252], ["O", 0.6721, 0.8404, 0.3611], ["Ca", 0.1218, 0.3022, 0.6555], ["Ca", 0.0178, 0.1905, 0.3863], ["O", 0.3723, 0.7324, 0.6321], ["Sn", 0.8694, 0.4593, 0.6511], ["O", 0.0919, 0.8611, 0.2758], ["O", 0.3522, 0.3389, 0.2643], ["O", 0.6094, 0.1806, 0.6426], ["O", 0.5813, 0.4392, 0.0896], ["Sn", 0.9289, 0.0435, 0.6803], ["Sn", 0.4287, 0.173, 0.2403], ["O", 0.8297, 0.6512, 0.2728], ["O", 0.5078, 0.3692, 0.4463], ["O", 0.0315, 0.139, 0.5887], ["Ca", 0.776, 0.1557, 0.2094], ["Ca", 0.0835, 0.7127, 0.6925], ["O", 0.0796, 0.9866, 0.042], ["Sn", 0.4102, 0.9025, 0.709], ["O", 0.9375, 0.005, 0.3584], ["O", 0.697, 0.6392, 0.527], ["O", 0.2353, 0.9132, 0.7403], ["Sn", 0.5941, 0.4983, 0.5164], ["Ca", 0.8507, 0.9518, 0.9353], ["O", 0.288, 0.5287, 0.447], ["O", 0.5476, 0.638, 0.9422], ["Ca", 0.6751, 0.2532, 0.4417], ["Ca", 0.0222, 0.6791, 0.2497], ["Sn", 0.6831, 0.6651, 0.3581], ["Sn", 0.8176, 0.6399, 0.8486], ["O", 0.8992, 0.6239, 0.6884], ["Ca", 0.3237, 0.5046, 0.6745], ["O", 0.1875, 0.2887, 0.0172], ["O", 0.1316, 0.6227, 0.0895], ["Sn", 0.9845, 0.9615, 0.185], ["Ca", 0.5093, 0.6538, 0.7505], ["Ca", 0.3043, 0.6911, 0.0058], ["O", 0.1374, 0.5278, 0.6334], ["Ca", 0.4969, 0.4869, 0.2567], ["O", 0.5855, 0.8725, 0.0771], ["O", 0.3655, 0.5341, 0.1052], ["O", 0.9431, 0.7715, 0.8478], ["O", 0.5912, 0.234, 0.2258], ["O", 0.4947, 0.6176, 0.4298], ["O", 0.9543, 0.7993, 0.1062], ["O", 0.0702, 0.5054, 0.3043], ["O", 0.3547, 0.5438, 0.856], ["O", 0.1593, 0.7334, 0.4757], ["O", 0.3566, 0.9911, 0.5726], ["O", 0.4646, 0.0582, 0.7907], ["O", 0.9546, 0.349, 0.7441], ["O", 0.8266, 0.9831, 0.134], ["O", 0.6852, 0.7265, 0.7745], ["Sn", 0.6415, 0.0401, 0.7326], ["O", 0.1603, 0.3257, 0.4489], ["Sn", 0.0541, 0.8743, 0.4456], ["Sn", 0.4875, 0.8284, 0.2116], ["Sn", 0.4664, 0.4949, 0.9748], ["O", 0.9323, 0.5595, 0.9515], ["O", 0.469, 0.9984, 0.2544], ["Sn", 0.1877, 0.0297, 0.6125], ["Sn", 0.0247, 0.7014, 0.9865], ["O", 0.5785, 0.6857, 0.221], ["O", 0.3236, 0.3324, 0.6081], ["O", 0.1645, 0.0055, 0.4445], ["O", 0.5704, 0.9137, 0.6357], ["O", 0.2332, 0.1543, 0.7171], ["O", 0.0116, 0.0168, 0.8277], ["O", 0.8475, 0.2674, 0.3412], ["Ca", 0.269, 0.9425, 0.2829], ["Ca", 0.2046, 0.4461, 0.1536], ["O", 0.1603, 0.7785, 0.9075], ["O", 0.6722, 0.4912, 0.3557], ["Sn", 0.3382, 0.3336, 0.4371], ["O", 0.8026, 0.0927, 0.7814], ["Ca", 0.335, 0.2187, 0.8866], ["O", 0.3947, 0.8207, 0.3672], ["Ca", 0.7855, 0.7686, 0.6187], ["Ca", 0.5141, 0.9779, 0.4433], ["Sn", 0.7916, 0.9473, 0.4233], ["Ca", 0.8809, 0.3692, 0.9194], ["O", 0.7987, 0.9673, 0.5958], ["O", 0.5052, 0.3371, 0.9008], ["O", 0.0434, 0.9112, 0.619], ["O", 0.5197, 0.4903, 0.6668], ["Ca", 0.6264, 0.3507, 0.7437], ["O", 0.3481, 0.8396, 0.1194], ["O", 0.6627, 0.9525, 0.8795], ["Sn", 0.1623, 0.1391, 0.0843], ["Sn", 0.1523, 0.9467, 0.887], ["O", 0.2629, 0.0559, 0.9558]]}, "structure_after_r2scan": {"lattice_angstrom": [[11.63, 0.194, 0.243], [0.194, 11.672, -0.222], [0.243, -0.222, 12.033]], "sites_fractional": [["Ca", 0.7656, 0.7881, 0.1481], ["O", 0.4615, 0.1654, 0.0529], ["O", 0.9544, 0.4531, 0.501], ["Ca", 0.8709, 0.4507, 0.334], ["O", 0.2872, 0.094, 0.1802], ["O", 0.8971, 0.8061, 0.4652], ["O", 0.7653, 0.7384, 0.9749], ["Sn", 0.5999, 0.2641, 0.0439], ["O", 0.7281, 0.3955, 0.5763], ["O", 0.4483, 0.835, 0.8562], ["O", 0.4009, 0.164, 0.4093], ["O", 0.764, 0.2165, 0.0207], ["O", 0.0471, 0.1184, 0.216], ["O", 0.6834, 0.0697, 0.3932], ["Sn", 0.3444, 0.6964, 0.4691], ["Ca", 0.4091, 0.1695, 0.6176], ["Sn", 0.1185, 0.4972, 0.4641], ["O", 0.7601, 0.4798, 0.8036], ["Ca", 0.4162, 0.9778, 0.0158], ["Sn", 0.6166, 0.8043, 0.9214], ["O", 0.6686, 0.8394, 0.3795], ["Ca", 0.1235, 0.309, 0.6483], ["Ca", 0.019, 0.1876, 0.3983], ["O", 0.3725, 0.7301, 0.6332], ["Sn", 0.8661, 0.4616, 0.647], ["O", 0.095, 0.8575, 0.2772], ["O", 0.3546, 0.333, 0.2634], ["O", 0.6008, 0.1801, 0.6316], ["O", 0.6077, 0.4325, 0.0753], ["Sn", 0.9175, 0.0582, 0.6844], ["Sn", 0.4321, 0.1682, 0.2356], ["O", 0.8356, 0.6516, 0.2722], ["O", 0.5126, 0.3683, 0.4407], ["O", 0.0245, 0.1466, 0.5936], ["Ca", 0.7691, 0.1524, 0.2275], ["Ca", 0.0706, 0.7167, 0.6741], ["O", 0.0475, 0.0056, 0.0326], ["Sn", 0.4067, 0.9043, 0.711], ["O", 0.9353, 0.0019, 0.3657], ["O", 0.7008, 0.6356, 0.5219], ["O", 0.2241, 0.9128, 0.7415], ["Sn", 0.5948, 0.5007, 0.5119], ["Ca", 0.8275, 0.035, 0.9537], ["O", 0.2928, 0.5284, 0.4427], ["O", 0.5316, 0.6547, 0.9556], ["Ca", 0.6782, 0.2491, 0.4572], ["Ca", 0.0279, 0.6745, 0.2448], ["Sn", 0.6846, 0.6649, 0.358], ["Sn", 0.8262, 0.641, 0.844], ["O", 0.8901, 0.6288, 0.6799], ["Ca", 0.3215, 0.5091, 0.6799], ["O", 0.1816, 0.2869, 0.0278], ["O", 0.1356, 0.6082, 0.0826], ["Sn", 0.9858, 0.9543, 0.186], ["Ca", 0.5021, 0.6528, 0.7637], ["Ca", 0.3113, 0.6842, 0.0128], ["O", 0.1364, 0.5329, 0.6278], ["Ca", 0.5132, 0.4691, 0.2503], ["O", 0.5834, 0.8798, 0.0735], ["O", 0.3797, 0.5218, 0.107], ["O", 0.9681, 0.7544, 0.8432], ["O", 0.5896, 0.2393, 0.2162], ["O", 0.4998, 0.6193, 0.4246], ["O", 0.9621, 0.7918, 0.1097], ["O", 0.0775, 0.5043, 0.3058], ["O", 0.3675, 0.5337, 0.8602], ["O", 0.1617, 0.7373, 0.4772], ["O", 0.3529, 0.9851, 0.5753], ["O", 0.4597, 0.0659, 0.7833], ["O", 0.9553, 0.3557, 0.7374], ["O", 0.8241, 0.9819, 0.1482], ["O", 0.681, 0.7189, 0.7779], ["Sn", 0.6368, 0.0447, 0.7255], ["O", 0.1644, 0.3248, 0.4477], ["Sn", 0.0514, 0.8778, 0.4456], ["Sn", 0.49, 0.8246, 0.2097], ["Sn", 0.485, 0.4931, 0.9744], ["O", 0.9352, 0.554, 0.9456], ["O", 0.4756, 0.9945, 0.258], ["Sn", 0.1807, 0.0282, 0.6169], ["Sn", 0.0329, 0.6924, 0.9834], ["O", 0.5933, 0.6885, 0.218], ["O", 0.3236, 0.3379, 0.6034], ["O", 0.162, 0.0083, 0.4499], ["O", 0.5712, 0.9086, 0.6355], ["O", 0.2284, 0.1588, 0.7139], ["O", 0.992, 0.0258, 0.8272], ["O", 0.849, 0.2645, 0.35], ["Ca", 0.2681, 0.948, 0.2917], ["Ca", 0.2136, 0.4402, 0.1539], ["O", 0.17, 0.7893, 0.9349], ["O", 0.6785, 0.489, 0.351], ["Sn", 0.3425, 0.3355, 0.4349], ["O", 0.7847, 0.1335, 0.7751], ["Ca", 0.3397, 0.2091, 0.8867], ["O", 0.3935, 0.8191, 0.3665], ["Ca", 0.7599, 0.776, 0.6208], ["Ca", 0.5116, 0.9741, 0.4421], ["Sn", 0.7892, 0.9458, 0.4315], ["Ca", 0.8789, 0.3706, 0.909], ["O", 0.7884, 0.9804, 0.6035], ["O", 0.5177, 0.3275, 0.9004], ["O", 0.0353, 0.9193, 0.6182], ["O", 0.5184, 0.4939, 0.6609], ["Ca", 0.6264, 0.3485, 0.7358], ["O", 0.3464, 0.8329, 0.13], ["O", 0.6765, 0.9562, 0.8636], ["Sn", 0.1578, 0.1363, 0.086], ["Sn", 0.131, 0.9448, 0.8862], ["O", 0.2475, 0.0526, 0.9494]]}, "run_times": ["r²SCAN and HSE06 on the channel's crystal in our DFT code (8 atoms): 8 s on 16 vCPUs (Intel Xeon).", "melt, quench and vibrations of the glass with PET-MAD, 6 runs (110 atoms): 1,600 to 2,189 s each on 4 vCPUs (AMD EPYC).", "r²SCAN relaxation of the glass in our DFT code, 6 runs (110 atoms): 118 to 710 s each on 16 vCPUs (AMD EPYC, Intel Xeon).", "levels of the glass in our DFT code, once with HSE06 and twice with dielectric-dependent PBE0, 6 runs (110 atoms): 323 to 599 s each on 16 vCPUs (AMD EPYC).", "melt and quench of the insulator on the channel with PET-MAD, 10 runs (285 atoms): 646 to 2,252 s each on 16 vCPUs (AMD EPYC, Intel Xeon).", "r²SCAN relaxation of the stack in our DFT code, 10 runs (381 atoms): 249 to 651 s each on 16 vCPUs (AMD EPYC, Intel Xeon)."]}